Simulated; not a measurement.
{"formula": "Sc3CoNi", "space_group": "Pmmn", "property": "Bader charges", "method": {"name": "r²SCAN, with Bader's analysis of the density", "program": "our DFT code", "known_error": "In our tests on over 100 crystals, our DFT code's and VASP's mean charges of an element differed by 0.01 e in the median, and by about 0.3 e at most, in perchlorates, where our DFT code's match a calculation with all the electrons."}, "notes": ["Sites are numbered by element in the order of the structure's list, and are given only where an element's atoms differ by 0.05 e or more.", "A Bader charge is not an oxidation state: in a salt it's usually smaller, and in an alloy it also counts how the atoms share the space.", "Our own script averages the atoms' charges, and gives any maximum of the density on a bond between two like atoms of a non-metal or metalloid to those atoms.", "Electrons between the atoms, as in an electride, count as an atom's unless the density has a maximum there.", "The remaining notes are on the crystal's structure and ground state.", "r²SCAN puts the magnetic metals Cr, Fe and Co too low in energy beside many of their compounds, so one that has been made can seem unstable, most of all where that element is among its competing phases.", "r²SCAN can give a metal moments that are too large, or that the real one lacks, and can choose the wrong order."], "caution": "The crystal's structure or ground state is in some doubt; see the notes after the results.", "structure": {"origin_choice": 2, "cell": {"a": 4.19, "b": 7.733, "c": 5.455}, "sites": [["Sc", "2a", 0.25, 0.25, 0.2534], ["Sc", "4e", 0.25, 0.0459, 0.7447], ["Co", "2b", 0.25, 0.75, 0.4562], ["Ni", "2b", 0.25, 0.75, 0.0327]], "relaxed_in": "r²SCAN", "starting_structure": "a calculated one from the Alexandria database"}, "values": {"mean_charges_e": {"Sc": 1.35, "Co": -2.06, "Ni": -1.99}, "charges_of_unlike_sites_e": {"Sc1": 1.22, "Sc2": 1.42}, "mean_basin_volumes_Å3": {"Sc": 12.6, "Co": 25.4, "Ni": 25.3}}, "ground_state": {"method": "r²SCAN", "program": "our DFT code", "energy_above_hull_meV_per_atom": 92, "magnetic_order": "antiferromagnetic"}, "notes_on_the_results": {"notes": ["The remaining notes are on the crystal's structure and ground state.", "In its magnetic order, a distortion strains the crystal by up to 0.6% and shifts atoms by up to 0.01 Å, which is averaged out in the structure that is given."]}, "run_times": {"this_property": ["Our DFT code, r²SCAN single point with Bader charges, 2 runs (20 atoms, 288 k-points, spin-polarised): 2.1 to 3.7 min each on 16 vCPUs (AMD EPYC)."]}}